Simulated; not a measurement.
{"formula": "Li16Ta2ON8", "space_group": "R-3", "property": "phonon spectrum", "method": {"name": "harmonic phonons by finite displacements in r²SCAN", "program": "The DFT code for the forces and phonopy 4.13 for the interpolation, with our own scripts for the force constants and sums", "known_error": "In our tests of r²SCAN on insulators without moments, the highest optical frequency at Γ, without any longitudinal shift, was typically 1.3% from the measured one (91 crystals) and the entropy at 298 K 1.2% (62), with nine in ten within about 6 and 4%, but one soft polar mode was 30% too low."}, "notes": ["The force constants are from frozen waves at 4 distinct wavevectors, on a superlattice that is at least 11 Å across.", "The LO–TO splitting is from Born charges and ε∞ found by perturbation theory with r²SCAN.", "The sums over the modes are given whether or not the crystal survives to each temperature, and leave out anharmonicity and thermal expansion.", "An instability between the calculated wavevectors could be missed, as could a weak one to a uniform strain.", "The Debye temperature is that of a Debye spectrum with the same mean frequency, and can lie far from the usual one, which rests on the sound waves.", "The dispersion's lines are in the reciprocal axes of the conventional cell, and run from Γ up to the wave that doubles the primitive cell. A point with * is interpolated, which is least sure for the lowest branches, and can make a real mode imaginary. At ζ = 0 the longitudinal modes have their shift for that direction.", "Wavevectors q are in the reciprocal axes of the conventional cell.", "The values leave out spin–orbit coupling.", "The remaining notes are on the crystal's structure and ground state.", "The gap in r²SCAN is typically 20 to 30% too narrow, by our tests."], "structure": {"cell": {"a": 5.939, "c": 25.298}, "sites": [["Li", "6c", 0, 0, 0.0775], ["Li", "6c", 0, 0, 0.4174], ["Li", "18f", 0.0076, 0.3676, 0.3097], ["Li", "18f", 0.0239, 0.3898, 0.8085], ["Ta", "6c", 0, 0, 0.2494], ["O", "3a", 0, 0, 0], ["N", "6c", 0, 0, 0.3265], ["N", "18f", 0.0011, 0.3119, 0.2246]], "relaxed_in": "r²SCAN", "starting_structure": "a calculated one from the Materials Project"}, "values": {"has_imaginary_modes": false, "highest_frequency_cm-1": 848, "optical_frequencies_at_gamma_cm-1": [118, 118, 146, 186, 186, 202, 227, 227, 235, 245, 245, 246, 269, 269, 274, 274, 283, 286, 311, 311, 312, 312, 325, 344, 362, 362, 370, 370, 381, 387, 387, 389, 389, 394, 409, 410, 410, 426, 426, 426, 426, 433, 447, 447, 459, 459, 465, 474, 483, 483, 486, 499, 510, 510, 520, 526, 526, 535, 557, 557, 560, 583, 583, 583, 583, 592, 593, 593, 618, 634, 688, 688, 700, 700, 719, 733, 825, 837], "frequencies_at_zone_boundary_cm-1": {"q = (0, 0, 3/2)": [84, 84, 86, 86, 101, 112, 172, 172, 210, 218, 218, 231, 250, 250, 255, 265, 279, 279, 286, 296, 296, 304, 304, 315, 315, 317, 354, 354, 356, 356, 365, 378, 381, 381, 389, 389, 401, 405, 405, 424, 424, 425, 431, 441, 441, 443, 443, 466, 473, 476, 476, 479, 479, 502, 507, 513, 513, 522, 522, 526, 554, 554, 568, 574, 574, 578, 590, 590, 591, 595, 595, 627, 634, 686, 686, 701, 701, 724, 807, 832, 834], "q = (0, 1/2, 1)": [101, 107, 112, 125, 146, 147, 188, 189, 202, 214, 217, 226, 229, 238, 243, 245, 267, 278, 280, 292, 301, 306, 307, 312, 327, 330, 331, 334, 343, 352, 356, 368, 376, 382, 387, 390, 395, 399, 400, 407, 409, 414, 427, 442, 448, 452, 456, 464, 469, 477, 481, 486, 496, 502, 506, 513, 513, 520, 532, 536, 542, 544, 554, 565, 571, 572, 584, 584, 588, 601, 608, 612, 647, 690, 703, 709, 725, 747, 769, 843, 847], "q = (1/2, 0, 1/2)": [108, 110, 118, 120, 136, 137, 191, 194, 195, 205, 220, 227, 234, 245, 257, 259, 265, 268, 272, 284, 295, 298, 311, 313, 317, 318, 328, 337, 341, 357, 369, 371, 380, 382, 388, 395, 396, 402, 412, 414, 423, 425, 428, 437, 441, 450, 455, 456, 461, 475, 475, 484, 499, 502, 506, 510, 511, 529, 532, 535, 538, 542, 547, 568, 569, 573, 578, 588, 590, 594, 610, 614, 645, 698, 707, 709, 724, 744, 768, 844, 846]}, "dispersion_cm-1": {"(ζ, 0, 0)": {"ζ = 0": [0, 0, 0, 118, 118, 146, 186, 193, 202, 227, 232, 235, 245, 245, 246, 269, 269, 274, 276, 283, 286, 311, 311, 312, 313, 325, 344, 362, 370, 370, 373, 381, 387, 387, 389, 394, 398, 409, 410, 421, 426, 426, 426, 431, 433, 447, 447, 459, 461, 465, 474, 483, 483, 486, 499, 510, 520, 526, 526, 535, 536, 557, 560, 570, 583, 583, 583, 592, 593, 593, 597, 618, 634, 688, 688, 700, 719, 733, 808, 825, 837], "ζ = 3/4*": [71, 85, 102, 113, 122, 137, 180, 192, 209, 213, 221, 226, 240, 243, 252, 261, 271, 274, 282, 286, 292, 307, 309, 313, 321, 331, 337, 343, 351, 356, 358, 366, 378, 385, 386, 392, 396, 403, 410, 417, 419, 422, 429, 432, 444, 448, 455, 463, 469, 473, 477, 488, 492, 500, 506, 513, 520, 522, 523, 531, 545, 549, 560, 567, 572, 577, 580, 585, 589, 597, 606, 620, 640, 693, 698, 706, 717, 726, 792, 837, 842], "ζ = 3/2": [101, 107, 112, 125, 146, 147, 188, 189, 202, 214, 217, 226, 229, 238, 243, 245, 267, 278, 280, 292, 301, 306, 307, 312, 327, 330, 331, 334, 343, 352, 356, 368, 376, 382, 387, 390, 395, 399, 400, 407, 409, 414, 427, 442, 448, 452, 456, 464, 469, 477, 481, 486, 496, 502, 506, 513, 513, 520, 532, 536, 542, 544, 554, 565, 571, 572, 584, 584, 588, 601, 608, 612, 647, 690, 703, 709, 725, 747, 769, 843, 847]}, "(ζ, ζ, 0)": {"ζ = 0": [0, 0, 0, 118, 118, 146, 186, 193, 202, 227, 232, 235, 245, 245, 246, 269, 269, 274, 276, 283, 286, 311, 311, 312, 313, 325, 344, 362, 370, 370, 373, 381, 387, 387, 389, 394, 398, 409, 410, 421, 426, 426, 426, 431, 433, 447, 447, 459, 461, 465, 474, 483, 483, 486, 499, 510, 520, 526, 526, 535, 536, 557, 560, 570, 583, 583, 583, 592, 593, 593, 597, 618, 634, 688, 688, 700, 719, 733, 808, 825, 837], "ζ = 1/3*": [110, 114, 124, 131, 133, 137, 184, 188, 195, 208, 221, 227, 240, 243, 248, 254, 264, 270, 282, 286, 295, 297, 300, 304, 313, 326, 333, 338, 348, 356, 365, 372, 376, 381, 385, 389, 395, 404, 408, 412, 418, 422, 428, 433, 439, 445, 447, 459, 469, 478, 488, 491, 500, 501, 510, 513, 519, 525, 528, 534, 542, 543, 548, 556, 566, 568, 582, 587, 594, 598, 608, 610, 647, 691, 705, 725, 732, 733, 763, 847, 847], "ζ = 1/2": [101, 107, 112, 125, 146, 147, 188, 189, 202, 214, 217, 226, 229, 238, 243, 245, 267, 278, 280, 292, 301, 306, 307, 312, 327, 330, 331, 334, 343, 352, 356, 368, 376, 382, 387, 390, 395, 399, 400, 407, 409, 414, 427, 442, 448, 452, 456, 464, 469, 477, 481, 486, 496, 502, 506, 513, 513, 520, 532, 536, 542, 544, 554, 565, 571, 572, 584, 584, 588, 601, 608, 612, 647, 690, 703, 709, 725, 747, 769, 843, 847]}, "(0, 0, ζ)": {"ζ = 0": [0, 0, 0, 118, 118, 146, 186, 186, 205, 227, 227, 241, 245, 245, 246, 269, 269, 274, 274, 283, 286, 311, 311, 312, 312, 327, 344, 362, 362, 370, 370, 386, 387, 387, 389, 389, 394, 410, 410, 426, 426, 426, 426, 426, 433, 447, 447, 459, 459, 465, 474, 483, 483, 499, 510, 510, 513, 520, 526, 526, 557, 557, 560, 577, 583, 583, 583, 583, 593, 593, 604, 629, 634, 688, 688, 700, 700, 719, 813, 825, 837], "ζ = 3/4*": [46, 46, 58, 110, 110, 137, 179, 179, 207, 221, 221, 232, 248, 248, 257, 272, 274, 274, 286, 289, 289, 300, 300, 317, 317, 320, 355, 357, 357, 367, 367, 383, 383, 385, 389, 389, 396, 409, 409, 420, 420, 424, 432, 436, 436, 445, 445, 466, 468, 468, 475, 482, 482, 500, 506, 511, 511, 524, 524, 526, 555, 555, 563, 577, 578, 578, 587, 587, 595, 595, 599, 627, 634, 687, 687, 701, 701, 721, 809, 829, 836], "ζ = 3/2": [84, 84, 86, 86, 101, 112, 172, 172, 210, 218, 218, 231, 250, 250, 255, 265, 279, 279, 286, 296, 296, 304, 304, 315, 315, 317, 354, 354, 356, 356, 365, 378, 381, 381, 389, 389, 401, 405, 405, 424, 424, 425, 431, 441, 441, 443, 443, 466, 473, 476, 476, 479, 479, 502, 507, 513, 513, 522, 522, 526, 554, 554, 568, 574, 574, 578, 590, 590, 591, 595, 595, 627, 634, 686, 686, 701, 701, 724, 807, 832, 834]}}, "density_of_states": {"bin_width_cm-1": 50, "percent_of_modes": [0, 2, 6, 3, 7, 9, 9, 10, 11, 9, 11, 10, 4, 2, 5, 1, 3]}, "mean_frequency_cm-1": 423, "mean_frequency_by_element_cm-1": {"Li": 426, "Ta": 190, "O": 366, "N": 482}, "debye_temperature_of_the_mean_frequency_K": 812, "widest_gap_cm-1": 38, "branch_groups": [{"branches": 6, "range_cm-1": [0, 147], "kinetic_energy_percent": {"Ta": 77, "N": 12}}, {"branches": 67, "range_cm-1": [172, 648], "kinetic_energy_percent": {"Li": 70, "N": 24}}, {"branches": 5, "range_cm-1": [686, 747], "kinetic_energy_percent": {"N": 85}}, {"branches": 1, "range_cm-1": [763, 813], "kinetic_energy_percent": {"N": 87}}, {"branches": 2, "range_cm-1": [825, 848], "kinetic_energy_percent": {"N": 92}}], "zero_point_energy_meV_per_atom": 78.7, "vibrational_free_energy_meV_per_atom": {"50 K": 79, "100 K": 78, "200 K": 73, "298 K": 62, "600 K": -7, "1000 K": -152}, "vibrational_entropy_J_per_K_mol_atoms": {"50 K": 0.4, "100 K": 2.2, "200 K": 8.0, "298 K": 14.1, "600 K": 28.5, "1000 K": 40.5}, "isochoric_heat_capacity_J_per_K_mol_atoms": {"50 K": 1.1, "100 K": 4.7, "200 K": 12.7, "298 K": 17.6, "600 K": 22.7, "1000 K": 24.1}, "isochoric_specific_heat_at_298_K_J_per_g_K": 0.791, "mean_on_site_force_constant_N_per_m": {"Li": 82, "Ta": 698, "O": 137, "N": 225}, "rms_displacement_along_one_axis_at_298_K_Å": {"Li": 0.107, "Ta": 0.056, "O": 0.077, "N": 0.077}, "rms_displacement_along_one_axis_at_0_K_Å": {"Li": 0.081, "Ta": 0.027, "O": 0.057, "N": 0.056}, "rms_displacement_by_axis_at_298_K_Å": {"Li": {"c": 0.107, "perpendicular to c": 0.107}, "Ta": {"c": 0.058, "perpendicular to c": 0.055}, "O": {"c": 0.075, "perpendicular to c": 0.078}, "N": {"c": 0.077, "perpendicular to c": 0.077}}}, "ground_state": {"method": "r²SCAN", "program": "dft", "energy_above_hull_meV_per_atom": 0, "magnetic_order": "none"}, "notes_on_the_results": {"notes": ["The optical frequencies at Γ are without the shift of the longitudinal modes, which takes none above the highest.", "The zone's boundary is listed only where a wave doubles the cell. The softest mode there has 67% of its kinetic energy on Ta, 18% on N and 12% on Li, and moves the atoms mostly perpendicular to c."]}, "run_times": {"this_property": ["r²SCAN single point (27 atoms, 4×4×4 k-mesh): 12 s on 4 vCPUs (AMD EPYC).", "r²SCAN single point, 126 runs: from 8 s (27 atoms, 4×4×4 k-mesh) to 21 s (54 atoms, 32 k-points) on 16 vCPUs (AMD EPYC), summing to 32 min.", "r²SCAN DFPT permittivity and Born charges with their ground state (27 atoms, 49 k-points, further k-points of its own for the field's response): 12 s on 16 vCPUs (AMD EPYC).", "phonopy, phonon spectrum and thermal properties from given force constants (27 atoms): 16 s on 4 vCPUs (AMD EPYC).", "phonopy, phonon density of states from given force constants (27 atoms): 6 s on 4 vCPUs (AMD EPYC).", "phonopy, phonon dispersion from given force constants (27 atoms): 2 s on 4 vCPUs (AMD EPYC).", "Together these used 8.5 vCPU-hours."]}}